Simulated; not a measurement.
{"title": "Al(CH₃)₃(g) → Al(CH₃)₂* + CH₃*, at two atoms of one trimer (bare As and bare As) on GaAs(111)B-2×2", "sort": "dissociative adsorption", "process": "epitaxy on GaAs from the vapour, or its doping, pretreatment or contamination", "equation": "Al(CH₃)₃(g) → Al(CH₃)₂* + CH₃*", "surface": "GaAs(111)B-2×2: one As trimer and one rest atom in each 2×2 unit. It is clean. The site is two atoms of one trimer (As and As), which are bare. In the equation, * marks a group on the surface.", "molecules": ["trimethylaluminium"], "series": [{"series": "dissociative adsorption, as the face changes (reaction: Al(CH₃)₃(g) → Al(CH₃)₂* + CH₃*; crystal: GaAs; cover of the other sites: none)", "what_changes": "the face", "here": "(111)B-2×2, at two atoms of one trimer (bare As and bare As)"}, {"series": "dissociative adsorption, as the reaction changes (crystal: GaAs; face: (111)B-2×2; cover of the other sites: none; at two atoms of one trimer (bare As and bare As))", "what_changes": "the reaction", "here": "Al(CH₃)₃(g) → Al(CH₃)₂* + CH₃*"}, {"series": "dissociative adsorption, as the crystal changes (reaction: Al(CH₃)₃(g) → Al(CH₃)₂* + CH₃*; face: (111)B-2×2; cover of the other sites: none; at two atoms of one trimer (bare As and bare As))", "what_changes": "the crystal", "here": "GaAs"}], "method": {"slab": "The slab has 6 atomic layers, and was built at the bulk's r²SCAN+rVV10 lattice constants. Its lowest two layers are held, as is the underside's ending of H on three dangling bonds in four and AsH₃ on the fourth. The top's reconstruction and cover were chosen, and weren't tested against others. For this record DFT relaxed all but the 45 held atoms of the slab's 102 (Ga₃₆As₄₈H₁₈), in a periodic cell of 13.83 by 13.83 Å at 60° (1.66 nm²) that is 30 Å high.", "dft": "Plane-wave PAW DFT in our DFT code, with a cutoff of 510 eV (around which the plane waves fade out), a 2×2 mesh of k-points shifted from Γ by 0.5 and 0.5 of a step, Gaussian smearing of 0.02 eV and a dipole correction. Each gas is one molecule in a box, at the same cutoff. Structures were converged on r²SCAN+rVV10's own forces, to 0.03 eV/Å unless a doubt says otherwise, by our optimiser, in which a learned potential only chooses the next point. Each energy is then a single point with a search for lower electronic states, magnetic ones included. The values in HSE06-D3(BJ), rev-vdW-DF2 and RPBE are such single points on r²SCAN+rVV10's structures, and not those methods' own minima or saddles. RPBE has no dispersion term, so can put a state that dispersion binds, as it does a large adsorbed molecule, far too high.", "search": "Paths were searched with the potential PET-MAD (PET-MAD-S 1.6, learned from r²SCAN without spin), with D3(BJ) added. From 2 choices of reacting atoms it relaxed 112 poses with the bonds half made, tried to climb from 16 of them to saddles, and drove the bonds from 26 other starts, and found 3 paths, repeats included. 3 of the lowest paths were then tried in DFT. The record gives one that runs downhill from the gas if there is one, and otherwise the lowest, preferring those without side reactions. Each saddle has a negative curvature in DFT, and was followed down on both sides. A lower path, or another reaction altogether, may exist. Any barrier between the gas and the path's start wasn't searched for in DFT.", "zero_point_terms": "They are harmonic, from the vibrations of 18 atoms at and around the reacting bonds, with all the others held. Each is for r²SCAN+rVV10's own states, and needn't suit a method whose value is between others.", "warnings": "The optimiser's points go through the program's interface for dynamics, which can warn of a trajectory's energy whenever the search jumps to an unrelated structure. A real change of electronic state at a given structure shows against its single point, and is then listed as a doubt."}, "known_errors": ["This sort of step missed our check against measurements. Against 3 measured activation energies of hydrides' and HCl's sticking on Si(001) and Ge(001), with zero-point terms added and the lowest of our mechanisms for each, r²SCAN+rVV10 was off by 0.33 eV on average (98% of their mean size), and too low in each. On the same structures the error was 0.26 eV (77%) in HSE06-D3(BJ), 0.21 eV (62%) in rev-vdW-DF2, 0.19 eV (57%) in RPBE. An apparent activation energy of sticking is only a rough measure of the saddle's energy from the gas.", "In 94 random steps of this kind, a second search with two to four times the tries found a path more than 0.1 eV lower, or one with no barrier, in 6, where barriers averaged 1.0 eV. Six slower ones hadn't ended, and neither search can find a mechanism that wasn't among its routes.", "On our structures, mostly of non-metals, VASP's single points repeated 133 of r²SCAN+rVV10's barriers to 0.008 eV on average (1% of their mean size), and 159 reaction energies to 0.012 eV (1%). A finer k-mesh moved such values by under 0.01 eV on average (under 1%), and by 0.17 eV at most.", "Energies are electronic ones, extrapolated to no smearing, with no zero-point, thermal or entropy terms and no spin–orbit coupling. They hold for this slab and coverage, and the slab's size wasn't varied for this case."], "reacting_bonds": {"site_and_mechanism": "Al(CH₃)₂ goes to a surface As atom and CH₃ to the other", "bonds_to_form": ["Al103–As98", "C104–As97"], "bonds_to_break": ["Al103–C104"], "bonds_free_to_break_or_stay": ["As97–As98"]}, "outcome": "One saddle was found on the path.", "values": [{"quantity": "barrier", "definition": "The energy of the saddle less that of the adsorbed complex. The path itself starts 0.13 eV above the latter, and no barrier between those two was calculated.", "eV": {"r²SCAN+rVV10": 1.44, "HSE06-D3(BJ)": 1.45, "rev-vdW-DF2": 1.41, "RPBE": 1.63}, "agreement": "The slab's 3 methods with dispersion span 0.04 eV, or 3% of r²SCAN+rVV10's value.", "zero_point_term_to_add_eV": {"r²SCAN+rVV10": 0.0}}, {"quantity": "saddle's energy from the gas", "definition": "The energy of the saddle less that of the reactants apart. It's negative where the saddle lies below the gas's level.", "eV": {"r²SCAN+rVV10": 0.83, "HSE06-D3(BJ)": 0.65, "rev-vdW-DF2": 0.88, "RPBE": 1.82}, "agreement": "The slab's 3 methods with dispersion agree on the sign, and span 0.23 eV, or 28% of r²SCAN+rVV10's value. RPBE, without dispersion, has the same sign as r²SCAN+rVV10.", "zero_point_term_to_add_eV": {"r²SCAN+rVV10": 0.04}}, {"quantity": "reverse barrier", "definition": "The energy of the saddle less that of the path's end.", "eV": {"r²SCAN+rVV10": 1.73, "HSE06-D3(BJ)": 1.86, "rev-vdW-DF2": 1.57, "RPBE": 1.64}, "agreement": "The slab's 3 methods with dispersion span 0.29 eV, or 17% of r²SCAN+rVV10's value.", "zero_point_term_to_add_eV": {"r²SCAN+rVV10": -0.07}}, {"quantity": "largest rise", "definition": "Each method's own largest rise from one state to a later one, between the reactants and the products, among the states that it calculated. In r²SCAN+rVV10 it's from the adsorbed complex to the saddle.", "eV": {"r²SCAN+rVV10": 1.44, "HSE06-D3(BJ)": 1.45, "rev-vdW-DF2": 1.41, "RPBE": 1.82}, "agreement": "The slab's 3 methods with dispersion span 0.04 eV, or 3% of r²SCAN+rVV10's value.", "zero_point_term_to_add_eV": {"r²SCAN+rVV10": 0.0}}, {"quantity": "adsorption energy", "definition": "The energy of the adsorbed complex less that of the reactants apart. It's negative where the gas binds, before it reacts. Only places near the reacting sites were searched.", "eV": {"r²SCAN+rVV10": -0.61, "HSE06-D3(BJ)": -0.8, "rev-vdW-DF2": -0.54, "RPBE": 0.18}, "agreement": "The slab's 3 methods with dispersion agree on the sign, and span 0.26 eV, or 43% of r²SCAN+rVV10's value. RPBE, without dispersion, has the opposite sign to r²SCAN+rVV10.", "zero_point_term_to_add_eV": {"r²SCAN+rVV10": 0.03}}, {"quantity": "reaction energy", "definition": "The energy of the path's end less that of the reactants apart. It's negative where the step releases energy. The product is the minimum in which this path ends, and may not be the lowest.", "eV": {"r²SCAN+rVV10": -0.9, "HSE06-D3(BJ)": -1.21, "rev-vdW-DF2": -0.7, "RPBE": 0.17}, "agreement": "The slab's 3 methods with dispersion agree on the sign, and span 0.51 eV, or 57% of r²SCAN+rVV10's value. RPBE, without dispersion, has the opposite sign to r²SCAN+rVV10.", "zero_point_term_to_add_eV": {"r²SCAN+rVV10": 0.1}}], "rate_constants": {"about": "log₁₀ of rates in s⁻¹ over one saddle at one site, by harmonic transition-state theory. Each takes its method's energies, and r²SCAN+rVV10's quantum vibrations of the atoms that the zero-point terms cover, with those under 50 cm⁻¹ raised to that. The spread is that of the methods with dispersion. It isn't the whole error, since tunnelling, other paths, anharmonic motion and the other atoms' entropy are left out. None is given where a barrier is too low for the theory, or from a molecule that the method binds by under 3kT. They haven't been checked against measurements, and aren't rates of growth or etching.", "tables": [{"of": "From the gas over the saddle. It's for a free site and an ideal gas at 1 Torr, and holds while adsorbed molecules mostly desorb again. None is given where they would mostly fill the site.", "rates": [{"celsius": 400, "log10_per_second": {"r²SCAN+rVV10": -6.4, "HSE06-D3(BJ)": -5.1, "rev-vdW-DF2": -6.7, "RPBE": -13.8}, "spread_in_decades": 1.6}, {"celsius": 550, "log10_per_second": {"r²SCAN+rVV10": -5.1, "HSE06-D3(BJ)": -4.0, "rev-vdW-DF2": -5.4, "RPBE": -11.1}, "spread_in_decades": 1.4}, {"celsius": 700, "log10_per_second": {"r²SCAN+rVV10": -4.2, "HSE06-D3(BJ)": -3.2, "rev-vdW-DF2": -4.4, "RPBE": -9.3}, "spread_in_decades": 1.2}]}, {"of": "From the adsorbed complex over the saddle. The molecule can desorb instead, so this doesn't rank gases by how readily they react.", "rates": [{"celsius": 400, "log10_per_second": {"r²SCAN+rVV10": 1.3, "HSE06-D3(BJ)": 1.3, "rev-vdW-DF2": 1.6, "RPBE": null}, "spread_in_decades": 0.3}, {"celsius": 550, "log10_per_second": {"r²SCAN+rVV10": 3.3, "HSE06-D3(BJ)": 3.3, "rev-vdW-DF2": 3.5, "RPBE": null}, "spread_in_decades": 0.2}, {"celsius": 700, "log10_per_second": {"r²SCAN+rVV10": 4.7, "HSE06-D3(BJ)": 4.6, "rev-vdW-DF2": 4.9, "RPBE": null}, "spread_in_decades": 0.3}]}, {"of": "Backwards from the path's end over the saddle.", "rates": [{"celsius": 400, "log10_per_second": {"r²SCAN+rVV10": 1.1, "HSE06-D3(BJ)": 0.1, "rev-vdW-DF2": 2.3, "RPBE": 1.8}, "spread_in_decades": 2.2}, {"celsius": 550, "log10_per_second": {"r²SCAN+rVV10": 3.5, "HSE06-D3(BJ)": 2.7, "rev-vdW-DF2": 4.4, "RPBE": 4.0}, "spread_in_decades": 1.7}, {"celsius": 700, "log10_per_second": {"r²SCAN+rVV10": 5.1, "HSE06-D3(BJ)": 4.4, "rev-vdW-DF2": 5.9, "RPBE": 5.5}, "spread_in_decades": 1.5}]}]}, "states": {"about": "All of these are r²SCAN+rVV10's, unless a key names another method. An atom's number is its place in the cell, and a bonded neighbour is any atom within about 1.3 times the sum of the covalent radii, which at a saddle can be a mere contact. Energies count from the surface before the step, with any arriving gas far away. An imaginary wavenumber is from DFT's curvature along a direction that the optimiser's model gave, so its size is a lower limit. Bader's charges are left out where their basins were doubtful, and on a slab with covalent bonds between like atoms, where their signs can mislead. Löwdin's are on another scale, and are too positive by the electrons that their orbitals miss, as their mean shows. A slab's gap and edges are those of the whole thin slab at its k-points, surface states and underside included, so they aren't the material's own. Those points omit Γ, so they can overstate even the slab's gap, and serve only to compare states. Where a molecule has no bound empty level, its LUMO is a state of its box. The dipole is the whole cell's, and is positive where its positive end is on top.", "in_order": [{"state": "the surface before the step", "is": "a minimum", "lengths_Å": {"As97–As98": 2.48}, "bonded_neighbours_Å": {"As97": "As4 2.45, As98 2.48, As99 2.49", "As98": "As6 2.45, As99 2.48, As97 2.48"}, "loewdin_charges_e": {"As97": 0.08, "As98": 0.08, "mean of all atoms": 0.03}, "gap_eV": {"r²SCAN+rVV10": 1.77, "HSE06-D3(BJ)": 2.16}, "band_edges_from_the_vacuum_eV": {"r²SCAN+rVV10": {"highest_filled": -5.3, "lowest_empty": -3.53}, "HSE06-D3(BJ)": {"highest_filled": -5.48, "lowest_empty": -3.32}}, "dipole_e_Å": -1.54}, {"state": "the arriving gas", "is": "a molecule of AlC₃H₉", "lengths_Å": {"Al103–C104": 1.95}, "bonded_neighbours_Å": {"Al103": "C112 1.95, C108 1.95, C104 1.95", "C104": "H106 1.09, H107 1.09, H105 1.10, Al103 1.95"}, "loewdin_charges_e": {"Al103": 1.21, "C104": -0.89, "mean of all atoms": 0.03}, "homo_lumo_gap_eV": {"r²SCAN+rVV10": 5.76, "HSE06-D3(BJ)": 6.41}}, {"state": "the adsorbed complex", "is": "a minimum off the path, the lowest that was found with the gas whole, which may lie at another site", "energy_eV": -0.61, "lengths_Å": {"Al103–C104": 1.97, "Al103–As97": 2.72, "H107–As102": 2.98}, "bonded_neighbours_Å": {"As97": "As4 2.44, As98 2.47, As99 2.47, Al103 2.72", "As102": "As12 2.46, As100 2.49, As101 2.49", "Al103": "C108 1.97, C112 1.97, C104 1.97, As97 2.72", "C104": "H107 1.09, H105 1.10, H106 1.10, Al103 1.97", "H107": "C104 1.09"}, "loewdin_charges_e": {"As97": 0.15, "As102": 0.11, "Al103": 0.99, "C104": -0.85, "H107": 0.19, "mean of all atoms": 0.03}, "gap_eV": {"r²SCAN+rVV10": 1.76, "HSE06-D3(BJ)": 2.15}, "dipole_e_Å": -1.74, "other_bonds_since_the_reactants": "As97–Al103 formed"}, {"state": "the path's start", "is": "a minimum", "energy_eV": -0.49, "lengths_Å": {"Al103–As98": 3.24, "C104–As97": 3.51, "Al103–C104": 1.96, "As97–As98": 2.52}}, {"state": "the saddle", "is": "a saddle", "energy_eV": 0.83, "lengths_Å": {"Al103–As98": 2.6, "C104–As97": 2.22, "Al103–C104": 2.32, "As97–As98": 2.59}, "angles_deg": {"C104–Al103–As98": 107, "As97–As98–Al103": 61, "Al103–C104–As97": 70, "As98–As97–C104": 111}, "imaginary_wavenumber_per_cm": 169, "bonded_neighbours_Å": {"As97": "C104 2.22, As4 2.46, As98 2.59, Al103 2.62", "As98": "As99 2.41, As6 2.46, As97 2.59, Al103 2.60", "Al103": "C112 1.94, C108 1.95, C104 2.32, As98 2.60, As97 2.62", "C104": "H107 1.09, H105 1.09, H106 1.10, As97 2.22, Al103 2.32"}, "loewdin_charges_e": {"As97": 0.25, "As98": 0.14, "Al103": 0.96, "C104": -0.7, "mean of all atoms": 0.03}, "gap_eV": {"r²SCAN+rVV10": 1.13, "HSE06-D3(BJ)": 1.53}, "dipole_e_Å": -1.31, "other_bonds_since_the_reactants": "As97–As99 parted"}, {"state": "the path's end", "is": "a minimum", "energy_eV": -0.9, "lengths_Å": {"Al103–As98": 2.52, "C104–As97": 1.96, "Al103–C104": 3.94, "As97–As98": 3.45}, "bonded_neighbours_Å": {"As97": "C104 1.96, As4 2.42, As99 2.50, Al103 2.61", "As98": "As6 2.46, As99 2.47, Al103 2.52", "Al103": "C112 1.95, C108 1.97, As98 2.52, As97 2.61", "C104": "H107 1.09, H106 1.09, H105 1.09, As97 1.96"}, "loewdin_charges_e": {"As97": 0.35, "As98": -0.1, "Al103": 0.78, "C104": -0.62, "mean of all atoms": 0.03}, "gap_eV": {"r²SCAN+rVV10": 1.77, "HSE06-D3(BJ)": 2.16}, "dipole_e_Å": -1.44, "other_bonds_since_the_reactants": "As97–Al103 formed"}]}, "structures": {"about": "Positions in Å of the reacting groups and the atoms that hold them, with the vacuum along +z. The slab is periodic in its plane, so two bonded atoms may be printed a cell apart. The minima and saddles are r²SCAN+rVV10's.", "the path's start": "As4 8.12 2.07 16.18; As6 11.44 4.00 16.19; As97 8.46 2.81 18.50; As98 10.64 4.08 18.50; As99 8.48 5.29 18.48; Al103 10.50 1.80 20.81; C104 9.54 0.12 20.47; H105 9.80 -0.26 19.48; H106 9.86 -0.64 21.19; H107 8.45 0.20 20.54; C108 9.70 3.22 21.90; H109 9.78 2.93 22.96; H110 10.21 4.19 21.81; H111 8.64 3.39 21.71; C112 12.42 1.77 20.41; H113 12.58 1.48 19.37; H114 12.94 2.72 20.58; H115 12.93 1.01 21.01", "the saddle": "As4 8.11 2.00 16.19; As6 11.43 3.97 16.28; As97 8.35 2.64 18.55; As98 10.42 4.20 18.52; As99 8.66 5.84 18.54; Al103 10.34 2.21 20.19; C104 8.90 0.63 19.31; H105 9.74 0.10 18.85; H106 8.84 0.45 20.40; H107 7.97 0.21 18.91; C108 9.46 2.94 21.77; H109 9.23 2.14 22.49; H110 10.13 3.64 22.28; H111 8.53 3.48 21.57; C112 12.04 1.29 20.19; H113 12.46 1.15 19.19; H114 12.76 1.86 20.78; H115 11.96 0.30 20.64", "the path's end": "As4 8.06 2.01 16.14; As6 11.50 4.04 16.29; As97 8.36 2.64 18.47; As98 11.00 4.85 18.56; As99 8.54 5.13 18.55; Al103 10.52 2.78 19.92; C104 6.68 2.13 19.35; H105 6.58 1.04 19.28; H106 6.76 2.43 20.39; H107 5.83 2.61 18.88; C108 9.57 3.30 21.56; H109 9.15 2.42 22.06; H110 10.30 3.74 22.26; H111 8.77 4.03 21.45; C112 11.87 1.37 20.07; H113 12.54 1.30 19.21; H114 12.48 1.58 20.95; H115 11.42 0.38 20.21"}, "run_times": ["relaxations with the learned potential PET-MAD and D3(BJ) (102 atoms): 36 s on 8 vCPUs (Intel Xeon).", "search for the step's paths with the learned potential PET-MAD and D3(BJ) (115 atoms): 4,673 s on 16 vCPUs (AMD EPYC).", "r²SCAN+rVV10 relaxation in our DFT code, with the learned potential PET-MAD choosing the steps, 2 runs (102 to 115 atoms): 98 to 249 s each on 16 vCPUs (Intel Xeon).", "r²SCAN+rVV10 single point in our DFT code, with a search for lower electronic states, 5 runs (102 to 115 atoms): 335 to 468 s each on 16 vCPUs (AMD EPYC, Intel Xeon).", "r²SCAN+rVV10 relaxation of a molecule in our DFT code, with the learned potential PET-MAD choosing the steps (13 atoms): 23 s on 8 vCPUs (AMD EPYC).", "r²SCAN+rVV10 single point of a molecule in our DFT code, with a search for lower electronic states (13 atoms): 24 s on 8 vCPUs (AMD EPYC).", "r²SCAN+rVV10 search for saddles and their ends in our DFT code, with the learned potential PET-MAD choosing the steps (115 atoms): 2,005 s on 16 vCPUs (AMD EPYC).", "rev-vdW-DF2 single point of a molecule in our DFT code, with a search for lower electronic states (13 atoms): 16 s on 8 vCPUs (AMD EPYC).", "RPBE single point of a molecule in our DFT code, with a search for lower electronic states (13 atoms): 10 s on 8 vCPUs (AMD EPYC).", "HSE06-D3(BJ) single point of a molecule in our DFT code, with a search for lower electronic states (13 atoms): 24 s on 8 vCPUs (AMD EPYC).", "rev-vdW-DF2 single point in our DFT code, with a search for lower electronic states (102 atoms): 288 s on 16 vCPUs (Intel Xeon).", "RPBE single point in our DFT code, with a search for lower electronic states (102 atoms): 148 s on 16 vCPUs (AMD EPYC).", "HSE06-D3(BJ) single point in our DFT code, with a search for lower electronic states (102 atoms): 1,326 s on 32 vCPUs (AMD EPYC).", "rev-vdW-DF2 single points on 3 structures in our DFT code, with a search for lower electronic states (115 atoms): 864 s on 16 vCPUs (Intel Xeon).", "RPBE single points on 3 structures in our DFT code, with a search for lower electronic states (115 atoms): 680 s on 16 vCPUs (AMD EPYC).", "HSE06-D3(BJ) single points on 3 structures in our DFT code, with a search for lower electronic states (115 atoms): 5,758 s on 32 vCPUs (AMD EPYC 9755).", "r²SCAN+rVV10 force constants by finite differences in our DFT code, 4 runs (102 to 115 atoms): 2,413 to 4,789 s each on 16 vCPUs (AMD EPYC, Intel Xeon).", "r²SCAN+rVV10 force constants by finite differences in our DFT code (13 atoms): 209 s on 8 vCPUs (AMD EPYC)."]}